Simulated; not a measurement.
{"formula": "BaV2O6·H2O", "space_group": "P2_12_12_1", "property": "relaxed structure and ground state", "method": {"name": "PBEsol", "program": "dft", "in_general": "The crystal is relaxed with density functional theory in a plane-wave PAW code, using PBEsol, a GGA functional, with spin. DFT starts from a learned potential's guess (PET-MAD or PET-OMat) where that lies near the starting structure, and from the starting structure too where the guess goes far. A few collinear magnetic orders are tried wherever a moment survives, and the relaxation keeps the starting symmetry unless such an order lowers it. All this is at 0 K, for perfectly ordered crystals, without zero-point energy, spin–orbit coupling, a Hubbard U or long-range dispersion forces."}, "structure": {"cell": {"a": 7.334, "b": 8.94, "c": 9.869}, "sites": [["Ba", "4a", 0.2286, 0.1098, 0.4687], ["V", "4a", 0.0241, 0.7736, 0.6777], ["V", "4a", 0.2087, 0.4992, 0.4864], ["O", "4a", 0.0046, 0.2376, 0.6601], ["O", "4a", 0.0503, 0.5984, 0.5911], ["O", "4a", 0.0829, 0.3828, 0.3938], ["O", "4a", 0.0924, 0.8646, 0.3454], ["O", "4a", 0.1504, 0.6047, 0.0737], ["O", "4a", 0.1751, 0.3706, 0.881], ["O", "4a", 0.2041, 0.8819, 0.6672], ["H", "4a", 0.0178, 0.8734, 0.2615], ["H", "4a", 0.1549, 0.7674, 0.3402]], "relaxed_in": "PBEsol", "starting_structure": "one from the Crystallography Open Database (Avtamonova et al., Izvestiya Akademii Nauk SSSR, Neorganicheskie Materialy, 1988), to which we added H by geometry", "before_relaxation": {"space_group": "P2_12_12_1", "cell": {"a": 7.412, "b": 9.011, "c": 9.741}, "sites": [["Ba", "4a", 0.2448, 0.0999, 0.4794], ["V", "4a", 0.0343, 0.7667, 0.6771], ["V", "4a", 0.2296, 0.4954, 0.4953], ["O", "4a", 0.0089, 0.2387, 0.6584], ["O", "4a", 0.054, 0.5894, 0.5916], ["O", "4a", 0.118, 0.3785, 0.396], ["O", "4a", 0.125, 0.861, 0.321], ["O", "4a", 0.1341, 0.6052, 0.0925], ["O", "4a", 0.144, 0.3736, 0.8959], ["O", "4a", 0.2213, 0.8639, 0.6709], ["H", "4a", 0.0615, 0.8351, 0.2348], ["H", "4a", 0.1735, 0.7696, 0.3637]]}}, "values": {"volume_Å3_per_atom": 13.48, "density_g_per_cm3": 3.63, "formation_energy_eV_per_atom": -2.28, "band_gap_eV": 3.11, "least_direct_gap_eV": 3.17, "magnetic_order": "none"}, "notes_on_the_results": {"notes": ["Relaxed BaV₂O₆·H₂O: space group P2_12_12_1, 48 atoms in the primitive cell, 13.48 Å³ per atom, 3.63 g/cm³", "Neighbours: Ba has 10 O at 2.70 to 3.06 Å. V1 and V2 have 4 O at 1.64 to 1.80 Å [VO₄ tetrahedron, angles 105 to 114°]. O1, O3, O5 and O7 have 1 V at 1.64 to 1.66 Å and 2 Ba at 2.75 to 3.02 Å. O2 has 2 V at 1.79 and 1.80 Å (141° apart) and 1 Ba at 3.06 Å. O4 has 2 H at 0.98 and 1.00 Å (106° apart) and 1 Ba at 2.70 Å. O6 has 2 V at 1.78 and 1.79 Å (153° apart). H1 has 1 O at 1.00 Å, and faces 1 O at 1.70 Å (O–H···O 172°). H2 has 1 O at 0.98 Å, and faces 1 O at 1.80 Å (O–H···O 156°). The shortest V–V distance is 3.38 Å and Ba–V 3.49 Å.", "DFT ends in this structure both from the starting structure and from a learned potential's guess.", "Formation energy: −2.280 eV per atom, from bcc Ba (space group Im-3m), bcc V (space group Im-3m), O₂ molecules and H₂ molecules.", "Magnetism: no moments survive from a start with parallel spins.", "Band gap (PBEsol): 3.11 eV, indirect, from Γ to the zone-boundary point k = (0.5, 0.5, 0). The least direct gap is 3.17 eV, at Γ. Here k is in the reciprocal axes of the conventional cell."]}, "run_times": {"this_calculation": ["The learned potential PET-OMat, first guess at the structure, which DFT may not use (48 atoms): 13 s on 4 vCPUs (Intel Xeon).", "PBEsol single point, 3 runs (48 atoms): from 19 s to 31 s (both of those: 3×3×3 k-mesh, spin-polarised) on 16 vCPUs, summing to 72 s.", "PBEsol relaxation, 2 runs (48 atoms): 22 s (12 k-points, 7 steps) and 68 s (3×3×3 k-mesh, 8 steps) on 16 vCPUs.", "PBEsol single point with band energies, 2 runs (48 atoms, 3×3×3 k-mesh): 16 s (bands at 18 k-points) and 39 s (bands at 43 k-points) on 16 vCPUs (AMD EPYC).", "Together these used 59 vCPU-minutes."]}}